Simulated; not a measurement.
{"subject": "Diffusion of one Si adatom on Co(0001)", "series": ["Adatoms on Co(0001), in which the adatom changes", "Si adatoms on metals' close-packed faces, in which the substrate's metal changes"], "substrate": "The cell has Co₆₄ and one adatom, in 10.06 × 10.06 Å at 60°, and is 22.0 Å high. It was cut from the hcp crystal (a = 2.516 Å in RPBE, and r²SCAN+rVV10's c/a of 1.626), with close-packed rows along x, and its lowest 32 atoms are held. In RPBE the slab's moments of over 0.3 μB are all parallel. The clean slab was relaxed in each semilocal method, also from one random shake, which found nothing lower by over 0.02 eV. No other reconstruction was tried, whatever the real face does.", "method": {"RPBE": "Plane-wave PAW in the DFT code, with a cutoff of 420 eV (the middle of a smooth one), 3 × 3 k-points centred on Γ, Gaussian smearing of 0.15 eV extrapolated to zero, and a dipole correction. Spin is collinear, with a free moment. Each site and saddle is converged to 0.03 eV/Å on DFT's own forces, and each saddle's DFT curvature along its path is negative or nearly zero, unless a doubt says otherwise. Forces had an SCF tolerance of 1e-6 eV an atom, which is looser than the default. Each energy had the default, and the program's search for lower electronic states. In a magnetic slab that search keeps the order of the slab's moments.", "r²SCAN+rVV10": "Converged in the same way at its own lattice constant (-2.1%), with a cutoff of 510 eV. RPBE's points didn't give its barriers, so it had a search of its own, from those paths.", "search": "The learned potential PET-OMat-S v1.0.0, corrected to this case's 11 RPBE points, proposed the structures. From 6 unlike places it found 2 sites and traced 2 paths between sites, and 4 exchanges with one surface atom, of which DFT followed the lowest if it came within about 0.6 eV of the hops. Every energy here is DFT's, but which sites a saddle joins, and the stability of each point in other directions, rest on that corrected potential. An exchange that DFT didn't follow can still end far below the adatom's lowest site.", "left_out": "The energies have no zero-point or thermal part, and no spin–orbit coupling. The cell is neutral, and the surface has no defects but those named."}, "known_errors": ["Against 87 measured barriers on flat faces, mostly of metals, r²SCAN+rVV10's median error is 26% (0.08 eV), more often too high than too low, which misses our mark of 20%. Between cases that share an adatom or a substrate and differ by over 0.1 eV, it has the right order in 169 of 186 pairs, with a mean error of 47% of the mean difference. The measurements have errors too, and those of different laboratories sometimes differ severalfold. On the 67 that all three have, the median errors are 25% in r²SCAN+rVV10, 26% in PBEsol and 19% in RPBE.", "Against 26 measured adsorption energies of metal atoms, nearly all on metals, r²SCAN+rVV10's median error is 26% (0.53 eV; always guessing the measured median gives 15%), and it binds too strongly in 21. That misses our mark of 10%.", "A harder search from other starts, begun on another potential, was made for 24 random cases of this sort. It changed none of 31 barriers by over 0.03 eV, and 2 more had a value in only one of the searches. Rearranged structures are only met by chance, and it met one over 0.1 eV below the usual search's lowest in 1 of those cases. In one its lowest site was 1.6 eV (20%) higher.", "In 15 random cases on flat metals, two more layers with a finer k-mesh and more vacuum changed barriers by a mean of 0.01 eV (2% of their mean size) and at most 0.03 eV, and adsorption energies by a mean of 0.04 eV (1% or less of their mean size) and at most 0.14 eV. In 1 case the larger cell gave no barrier. In one more the two cells' lowest sites were unlike structures, 2.8 eV apart.", "In 11 random cases on flat metals, a wider cell changed barriers by a mean of 0.01 eV (3% of their mean size) and at most 0.07 eV, and adsorption energies by a mean of 0.04 eV (1% of their mean size) and at most 0.11 eV. In one more the two cells' lowest sites were unlike structures, 1.1 eV apart."], "meanings": "An adsorption energy is from the clean slab and the free atom, and is negative where the atom binds. A barrier for hopping is the highest saddle on the lowest route that was found from the adatom's lowest site to a copy of it, less that site's energy. A structure counts as rearranged, and not as a site, if an atom of the slab has left its place, or if the adatom lies over 2 Å below where it would touch the slab from above (by covalent radii).", "energies_eV": {"barrier for hopping, in the easiest direction": {"RPBE": 0.065, "r²SCAN+rVV10": 0.1}, "adsorption energy": {"RPBE": -4.35, "r²SCAN+rVV10": -4.976}}, "rates_per_second": {"about": "At 25, 100, 250 and 400 °C, for crossing one copy of that saddle from the site that its barrier counts from, by transition-state theory with no tunnelling or recrossing. Every method takes RPBE's prefactors, which treat the adatom alone, on a held slab, as a quantum harmonic oscillator. The prefactors haven't been checked against measurements, and an error of 0.1 eV in a barrier changes a rate 49-fold at 25 °C and 5.6-fold at 400 °C.", "hopping, in the easiest direction": {"prefactor": "3.1e12, 3.1e12, 3.1e12, 3.1e12 (from vibrations of 4.5, 4.5 and 9.2 THz at the site, and 6.3 and 9.3 THz across the saddle)", "RPBE": "2.5e11, 4.1e11, 7.3e11, 1.0e12", "r²SCAN+rVV10": "6.3e10, 1.4e11, 3.4e11, 5.5e11"}}, "routes_in_RPBE": {"barrier for hopping, in the easiest direction": "Routes of this height span the whole plane. On the corrected potential one of them has 2 moves, of 1.5 and 1.5 Å, and advances by (1.3, -2.2) Å."}, "sites_and_saddles_in_RPBE": {"lowest site": {"place": "an hcp hollow (above an atom of the second layer)", "nearest_neighbours_A": "3 Co at 2.27", "height_over_the_clean_slab's_outermost_atom_A": 1.71, "most_displaced_atom_of_the_slab": "Co, by 0.07 Å", "adatom's_Bader_charge_e": 0.26, "adatom's_Hirshfeld_moment_muB_along_the_top_layer's": -0.16, "change_in_the_work_function_eV": 0.0, "atoms_around_the_adatom_A": "Si 0.00 0.00 0.00; Co -1.31 -0.76 -1.69; Co 0.00 1.52 -1.69; Co 1.31 -0.76 -1.69; Co -2.51 1.45 -1.70; Co 0.00 -2.90 -1.70; Co 2.51 1.45 -1.70; Co 0.00 0.00 -3.65"}, "saddle of the hop": {"energy_over_the_lowest_site_eV": 0.065, "place": "a bridge", "nearest_neighbours_A": "2 Co at 2.21", "height_over_the_clean_slab's_outermost_atom_A": 1.74, "most_displaced_atom_of_the_slab": "Co, by 0.10 Å", "adatom's_Bader_charge_e": 0.27, "adatom's_Hirshfeld_moment_muB_along_the_top_layer's": -0.13, "change_in_the_work_function_eV": -0.01, "adatom's_rough_share_of_the_motion_along_the_path": 0.98, "atoms_around_the_adatom_A": "Si 0.00 0.00 0.00; Co 0.68 1.18 -1.75; Co -0.68 -1.18 -1.75; Co -1.83 1.06 -1.67; Co 1.86 -1.07 -1.68; Co 0.63 -0.37 -3.69; Co -0.63 3.28 -1.75; Co -3.15 -1.10 -1.75; Co 3.15 1.09 -1.75; Co 0.63 -3.28 -1.75; Co -1.89 -0.36 -3.71; Co -0.64 1.81 -3.71; Co 1.90 3.28 -1.76; Co -1.89 -3.29 -1.76"}, "other site 1": {"energy_over_the_lowest_site_eV": 0.043, "place": "an fcc hollow (above no atom of the second layer)", "nearest_neighbours_A": "2 Co at 2.28, 1 Co at 2.29", "height_over_the_clean_slab's_outermost_atom_A": 1.77, "most_displaced_atom_of_the_slab": "Co, by 0.05 Å", "adatom's_Bader_charge_e": 0.23, "adatom's_Hirshfeld_moment_muB_along_the_top_layer's": -0.12, "change_in_the_work_function_eV": 0.0, "atoms_around_the_adatom_A": "Si 0.00 0.00 0.00; Co 0.00 -1.49 -1.73; Co 1.29 0.75 -1.73; Co -1.29 0.75 -1.73; Co 2.50 -1.45 -1.75; Co 0.00 2.90 -1.75; Co -2.51 -1.45 -1.75; Co 1.25 -0.72 -3.72; Co -1.26 -0.72 -3.72; Co 0.00 1.45 -3.72"}}, "in_the_other_searches": {"r²SCAN+rVV10": {"lowest site": {"place": "an fcc hollow (above no atom of the second layer)", "nearest_neighbours_A": "3 Co at 2.26", "size_of_the_adatom's_moment_muB": 0.15}, "saddle of the easiest hop": {"place": "0.3 Å from a bridge", "nearest_neighbours_A": "2 Co at 2.21, 1 Co at 2.45", "size_of_the_adatom's_moment_muB": 0.2}}}, "clean_surface": {"work_function_eV": {"RPBE": 4.75, "r²SCAN+rVV10": 5.11}, "top_layer's_d_band_centre_from_the_Fermi_level_eV": {"RPBE": {"Co": -1.36}}, "largest_Hirshfeld_moment_of_an_atom_muB": {"RPBE": 1.77, "r²SCAN+rVV10": 1.87}}, "free_atom": {"moment_muB": {"RPBE": 2.0, "r²SCAN+rVV10": 2.0}}, "run_times": ["r²SCAN+rVV10 relaxation of a bulk metal in the DFT code (2 atoms): 14 s on 8 vCPUs (AMD EPYC).", "r²SCAN+rVV10 relaxation of a clean slab (64 atoms): 1,000 s on 16 vCPUs (AMD EPYC).", "RPBE relaxation of a bulk metal in the DFT code (2 atoms): 13 s on 8 vCPUs (AMD EPYC).", "RPBE relaxation of a clean slab, 2 runs (64 atoms): 28 to 134 s each on 16 vCPUs (AMD EPYC).", "search for sites and paths on the learned potential PET-OMat-S v1.0.0 (65 atoms): 72 s on 8 vCPUs (Intel Xeon).", "RPBE single points that steer the search in the DFT code, 3 runs (65 atoms): 52 to 118 s each on 16 vCPUs (Intel Xeon, Intel Xeon 6975P-C).", "search for sites and paths on the learned potential PET-OMat-S v1.0.0, corrected to the DFT points so far, 4 runs (65 atoms): 86 to 322 s each on 8 vCPUs (AMD EPYC, Intel Xeon).", "RPBE points that settle a minimum, and its search for lower states, in the DFT code, 2 runs (65 atoms): 198 to 224 s each on 16 vCPUs (Intel Xeon, Intel Xeon 6975P-C).", "RPBE points that settle a saddle, and its search for lower states, in the DFT code (65 atoms): 721 s on 16 vCPUs (Intel Xeon).", "RPBE single point of a clean slab, with the search for lower states, in the DFT code (64 atoms): 142 s on 16 vCPUs (AMD EPYC).", "RPBE states of a free atom in the DFT code (1 atoms): 31 s on 8 vCPUs (AMD EPYC).", "RPBE single points for the adatom's vibrations in the DFT code, 2 runs (65 atoms): 289 to 366 s each on 16 vCPUs (AMD EPYC 9755, Intel Xeon).", "r²SCAN+rVV10 single point of a clean slab, with the search for lower states, in the DFT code (64 atoms): 250 s on 16 vCPUs (AMD EPYC).", "r²SCAN+rVV10 states of a free atom in the DFT code (1 atoms): 153 s on 8 vCPUs (AMD EPYC).", "r²SCAN+rVV10 points that settle a minimum, and its search for lower states, in the DFT code, 2 runs (65 atoms): 355 to 1,002 s each on 16 vCPUs (AMD EPYC, Intel Xeon).", "r²SCAN+rVV10 points that settle a saddle, and its search for lower states, in the DFT code (65 atoms): 1,728 s on 16 vCPUs (Intel Xeon).", "r²SCAN+rVV10 single points that steer the search in the DFT code (65 atoms): 293 s on 16 vCPUs (Intel Xeon)."]}